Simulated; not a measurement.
{"step": "Mo(NH)(PF3)2* → Mo(NH)(PF3)* + PF3*", "face": "β-Mo₂N(001)", "about": "Part of a network of reactions for the thermal atomic layer deposition of Mo2N on itself. The slab was cut from the crystal at rev-vdW-DF2's lattice (a = 4.244, c = 7.987 Å), and is 10.3 Å thick, with its lowest 67% of atoms held and Mo and N outermost. In rev-vdW-DF2 it had the lowest surface energy of 12 endings with the film's own formula, of 8 low-index faces that aren't polar, each in its smallest cell. In rev-vdW-DF2's tests of this slab with Cl, CO and an adatom, a finer k-mesh than the energies' moved an energy of adsorption by up to 0.03 eV (1.3%), a wider cell (where the site was the same) by 0.01 eV (0.4%), and more held layers by 0.01 eV (0.6%), where the percentages are of those energies' mean size. In rev-vdW-DF2 3.5% of the bulk crystal's phonon modes are imaginary, down to 125i cm⁻¹, so it may distort, though this slab didn't. By that functional's static energies this ending would take up more N wherever the film is stable, so a lone fragment here binds to a face that would probably be partly covered. Vibrations are taken on a rigid slab, so by the reduced mass the stretch of a bond to one of its N, other than H's, can be a quarter or more too low. The film is taken to be this form of the crystal, though it may grow in another, or be amorphous.", "method": "Plane-wave PAW DFT in our DFT code. rev-vdW-DF2 made the structures and vibrations, from starts that learned potentials proposed, and r²SCAN+rVV10, optB88-vdW and RPBE are single points on those structures. optB88-vdW is close kin to rev-vdW-DF2, so their agreement shows little, and RPBE has no dispersion, so it binds large fragments too weakly. A star marks what is adsorbed. Each fragment is alone in its cell on a clean face, where a film that grows is crowded and rough. Energies are electronic, with no zero-point energy unless they say so. The slab is Mo108N54, with its lowest 108 atoms held, in a cell of 1.62 nm² by 27.5 Å, with a dipole correction. Its k-mesh is 2×2 shifted for structures and 2×2 shifted for energies, which are extrapolated from a Gaussian smearing of 0.2 eV. Each energy had a search for lower electronic states. rev-vdW-DF2's also tested for a magnet, and the other methods have spin only where it found one. Wavenumbers are with the slab held still, so by the reduced mass the stretch of a bond to one of its atoms is too low, by up to about half where that atom is much the lighter. Reactants and products are each at their lowest found, and apart, from runs that aren't among those timed here. Atoms count as bonded within 1.22 times the sum of their covalent radii plus 0.1 Å, and hollows of different stacking aren't told apart.", "search": "The learned potential PET-MAD began 36 scans and 80 guesses with the bonds half made, and refined the lowest, which it also tried at 24 other places. Another learned potential climbed from 32 copies of the lowest tops. DFT tried 2 of the lowest paths, and a lower one may exist. Moves between sites and conformers are taken to be faster than the step. One calculator jumped between all these structures, which is the likely cause of any warning on its trajectory's energy.", "known_errors": ["Against 15 barriers of small molecules on Ru, Rh, Ir and NiAl, derived from measurements (three are those of functionals that match molecular beams, one of them RPBE), the mean absolute error was 0.41 eV (46% of the mean size) in rev-vdW-DF2, 0.50 (55%) in r²SCAN+rVV10, 0.35 (39%) in optB88-vdW and 0.16 (18%) in RPBE. On average rev-vdW-DF2 put the 7 from the gas 0.56 eV (77%) too low, the 5 splittings on the surface 0.29 eV (31%) too low and the 3 recombinations 0.28 eV (22%) too high. In rev-vdW-DF2, 29 differences between them of over 0.2 eV (0.87 on average) were 58% off, and 86% had the right sign. So rev-vdW-DF2 missed our pass mark (0.2 eV and 25%, with differences under 50% off and 85% right in sign). RPBE met it. Trends between faces are barely tested. No measured case had a halogen, a precursor or a large ligand, or was on Mo or a silicide.", "In all 26 whole reactions that were checked against tabulated enthalpies (of metal halides, carbonyls and RuO₄), all four methods put the way from the gaseous precursor to the film too far uphill, by a mean 1.6 to 1.9 eV a molecule (47% to 57% of the mean size). Their spread doesn't show this error, and how it's shared among the steps is unknown.", "A random 162 steps were searched again on PET-MAD alone, about three times as hard and from another seed. In rev-vdW-DF2 its top was over 0.1 eV lower (about 14% of a typical barrier) in 24, and that much higher in 11. Only 10 of the lower ones were converged saddles that lead to the products, and those were at most 0.5 eV lower.", "As a test of the program alone, VASP made r²SCAN+rVV10 single points on the same structures for 1099 steps of smaller fragments without spin. Its barriers differed from our DFT code's by a mean 0.004 eV (0.6% of their mean size), and by at most 0.03."], "reaction_energy_eV": {"rev-vdW-DF2": 0.01, "r²SCAN+rVV10": -0.03, "optB88-vdW": 0.04, "RPBE": 0.31, "range": "0.34 eV, of values near zero (0.07 eV without RPBE)", "signs": "too near zero to tell"}, "in_rev-vdW-DF2": {"apart": {"Mo(NH)(PF3)2*": "Mo to 4 Mo and 1 N; P to 1 Mo; F to 1 Mo (×2); N to 2 Mo", "Mo(NH)(PF3)*": "Mo to 4 Mo and 1 N; F to 1 Mo (×2); P to 2 Mo; N to 2 Mo", "PF3*": "F to 1 Mo; P to 2 Mo"}, "at_the_top": {"bonds_to_the_slab_Å": {"Mo1–N(s)": [2.03], "Mo1–Mo(s)": [2.49, 2.76, 2.95, 3.15], "F2–Mo(s)": [2.35], "P3–Mo(s)": [2.44, 2.79], "F6–Mo(s)": [2.42], "P7–Mo(s)": [3.04, 3.12], "F8–Mo(s)": [2.27], "N10–Mo(s)": [2.13, 2.17]}, "own_bonds_Å": {"F2–P3": 1.71, "Mo1–F4": 2.42, "P3–F4": 1.8, "P3–F5": 1.61, "Mo1–P7": 2.31, "F6–P7": 1.69, "P7–F8": 1.74, "P7–F9": 1.61, "Mo1–N10": 2.08}, "bader_charge_e": -1.42, "bader_charges_e": {"Mo1": 0.89, "F2": -0.79, "P3": 1.62, "F4": -0.75, "F5": -0.79, "F6": -0.8, "P7": 1.65, "F8": -0.78, "F9": -0.78, "N10": -1.26}, "work_function_eV": {"clean": 4.16, "with_it": 4.59}, "d_band_centre_of_the_bonded_atoms_when_clean_eV": -0.31, "largest_move_of_a_slab_atom_Å": 0.43, "wavenumbers_cm-1": "110i 65 77 95 102 108 122 132 140 161 187 190 218 247 266 283 310 327 335 356 362 416 448 450 487 526 558 563 720 728 747 773 3382", "structure_Å": "Mo1 0.00 0.00 1.54; F2 2.45 2.98 2.00; P3 3.10 1.42 1.80; F4 1.77 0.91 2.91; F5 4.03 1.43 3.12; F6 -3.34 1.46 1.98; P7 -1.66 1.50 2.14; F8 -1.79 3.22 1.97; F9 -1.78 1.66 3.73; N10 1.33 -1.60 1.37; H11 1.78 -2.07 2.16; Mo(s) 0.28 -2.57 -0.26; Mo(s) 0.11 1.65 -0.33; N(s) 0.07 -0.52 -0.42; Mo(s) -2.08 -0.52 -0.21; Mo(s) 2.40 -0.50 -0.11; Mo(s) 2.31 3.68 -0.25; Mo(s) 4.35 1.63 -0.28; Mo(s) -4.08 1.61 -0.32; Mo(s) -1.96 3.70 -0.25"}}, "notes": ["Whatever has over nine atoms other than H is in a wider cell than the rest. Each energy is taken against its own cell's clean slab."], "run_times": ["a search for a fragment's poses with the learned potential PET-MAD (173 atoms): 3,039 s on 16 vCPUs (AMD EPYC).", "a search for a step's saddles with the learned potential PET-MAD (173 atoms): 8,272 s on 16 vCPUs (AMD EPYC).", "rev-vdW-DF2 search for a saddle and its ends in our DFT code, with the learned potential PET-MAD choosing the steps, 2 runs (173 atoms): 1,033 to 9,686 s each on 16 vCPUs (AMD EPYC, Intel Xeon).", "rev-vdW-DF2 relaxation of a slab in our DFT code (162 atoms): 446 s on 16 vCPUs (Intel Xeon).", "rev-vdW-DF2 single point on a slab in our DFT code, with a search for lower electronic states, 3 runs (162 to 173 atoms): 73 to 1,525 s each on 16 vCPUs (AMD EPYC, Intel Xeon).", "r²SCAN+rVV10 single point on a slab in our DFT code, with a search for lower electronic states, 2 runs (162 to 173 atoms): 229 to 345 s each on 16 vCPUs (AMD EPYC).", "optB88-vdW single point on a slab in our DFT code, with a search for lower electronic states, 2 runs (162 to 173 atoms): 88 to 142 s each on 16 vCPUs (AMD EPYC, Intel Xeon).", "RPBE single point on a slab in our DFT code, with a search for lower electronic states, 2 runs (162 to 173 atoms): 68 to 300 s each on 16 vCPUs (AMD EPYC, Intel Xeon).", "searches for saddles and their ends with a learned potential, and not DFT (173 atoms): 45 s on one shared H100.", "rev-vdW-DF2 force constants of an adsorbate by finite differences in our DFT code, 2 runs (173 atoms): 1,885 to 4,164 s each on 16 vCPUs (AMD EPYC, Intel Xeon)."]}